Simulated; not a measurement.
{"material": "amorphous ZrO₂", "defect": "Tl in place of Zr", "method": "These results are calculated by density functional theory, in the hybrid HSE06 unless a key names another functional. The film is modelled by 6 periodic cells, with no surface, which were chosen from 12 for a low energy and a wide gap. First the learned potential PET-MAD-S 1.6 quenched them from the melt at about 70 K/ps, with springs to keep hot anions from pairing. r²SCAN then aged each by keeping whichever of over 100 local disturbances lowered it, and r²SCAN+rVV10 relaxed it to zero stress. Plain r²SCAN then relaxed its atoms once more. Each site is a random Zr atom of a cell. The film only relaxes about the defect, and isn't melted or annealed with it, so an impurity that was there during growth may be bonded otherwise. Our plane-wave PAW DFT code relaxed each charge at fixed volume and spin, first in r²SCAN (500 eV) from distorted starts and from the neighbouring charges' structures, and then in HSE06 (450 eV) from the best of those, at Γ. Spin–orbit coupling and zero-point motion are left out. Charged cells have Kumagai and Oba's correction, and vertical levels that of Gake et al., both in our own code, with the film's dielectric constants from perturbation theory in r²SCAN, at Γ in one to three of its cells.", "known_error": "In our tests, mostly on vacancies, H and main-group guests in oxides and nitrides, a site's thermodynamic level in HSE06 moved by 0.05 eV in VASP at the same structures (root mean square), by 0.2 in a cell four times as large, and by 0.2 with 60% more starts, which moved a mean of six sites by 0.1. Most hardly moved, and a few by 1 eV or more. Those starts moved HSE06's vertical levels by 0.4 eV, and formation energies in both HSE06 and r²SCAN by 0.2, apart from two sites in Si₃N₄. Where we compared them, HSE06's gaps of such cells lay from about 1.5 eV under measured ones (SiO₂ and AlN) to about 1 over (Nb₂O₅), so whether a level near an edge is in a real film's gap isn't settled.", "check_against_measurements": "In HSE06, eleven vertical levels in amorphous oxides were 0.9 eV from measured absorption, photoemission and detrapping energies (root mean square), which misses our bar of 0.6, though an absorption also has the attraction that these leave out. The error in a change was 1.2 eV, against 2.1 for predicting none. HSE06's thermodynamic levels in two silicate glasses failed against redox potentials in melts: under 80% of pairs were in order, and changes were worse than predicting none. A melt compensates each charge and these cells don't, and the errors follow the defect's charge, by about 1 eV for each unit.", "definitions": "A level is the Fermi level at which two relaxed charges are equal in energy, whatever barrier lies between them. A vertical level keeps the atoms of its first charge, and has no attraction between electron and hole. Each method's edges are its own highest filled and lowest empty levels of the same cell with nothing added. They can be tail states, and they and the film's own traps can lie on the miscoordinated atoms that a fast quench leaves. U is the level at which a charge gains an electron less that at which it loses one. It is given only at sites where every carrier is on or beside the defect, and the spin on the Tl changes in both steps with no bond between anions made or broken, so its mean needn't be the difference of the mean levels. A carrier counts as spread if under about half of it lies in a sphere of 15 atoms' volume. So small a cell can't hold a shallow, hydrogen-like state. A state with no unpaired electron is spin-restricted. Each method has its own state of each charge, which is the lowest that it found, except that one with a spread carrier has to be 0.7 eV lower to count, and one with a carrier trapped elsewhere 0.5 eV. Charges that weren't tried can be lower, as the film itself can trap further carriers. A bond is any contact within 0.45 Å of the covalent radii's sum that no third atom bridges at over 80°. Formation energies have the Fermi level at the method's own valence edge, and exchange atoms with hcp Tl and ω-Zr. They leave out what the glass itself gained, where undoing the defect shows a gain. If the Tl held all the change, its formal valence would be the charge plus 4. An atom's spin or share is that in its Voronoi cell.", "charges_tried": ["0", "−1", "−2", "−3"], "site": "5 of 6", "place_angstrom": [1.42, 8.63, 6.53], "bonds_of_the_Zr_that_was_there_in_r2scan": "O at 1.98, O at 2.10, O at 2.16, O at 2.17, O at 2.21, O at 2.24, O at 2.43 Å", "the_host_cells_atoms_by_number_of_bonds_in_r2scan": {"O": {"2": 2, "3": 42, "4": 27, "5": 1}, "Zr": {"5": 1, "6": 13, "7": 16, "8": 6}}, "structure_before_relaxing_made_from_the_r2scan_host": {"lattice_angstrom": [[11.204, 0.225, 0.148], [0.222, 10.818, -0.21], [0.147, -0.21, 11.094]], "positions_angstrom": {"O1": [10.89, 10.2, 6.5], "O2": [0.36, 4.47, 8.98], "O3": [2.7, 1.7, 4.26], "O4": [1.97, 10.28, 7.81], "O5": [10.08, 2.82, 10.54], "O6": [5.48, 2.83, 4.78], "O7": [5.04, 0.45, 3.21], "O8": [6.17, 8.89, 4.09], "O9": [1.92, 9.09, 10.5], "O10": [4.14, 3.15, 9.76], "O11": [0.84, 1.11, 2.37], "O12": [7.77, 1.85, 2.73], "O13": [2.63, 1.55, 0.39], "O14": [1.19, 3.8, 0.32], "O15": [4.67, 7.08, 9.78], "O16": [3.24, 2.9, 6.46], "O17": [1.28, 7.68, 4.29], "O18": [2.52, 5.21, 7.84], "O19": [7.47, 0.06, 6.06], "O20": [2.7, 5.44, 1.47], "O21": [10.28, 1.81, 4.56], "O22": [6.87, 7.38, 0.7], "O23": [0.3, 4.13, 6.04], "O24": [10.19, 2.56, 7.76], "O25": [10.8, 9.93, 1.43], "O26": [4.38, 7.54, 1.71], "O27": [7.12, 6.85, 3.22], "O28": [11.03, 7.25, 10.78], "O29": [4.79, 0.23, 5.97], "O30": [9.69, 4.94, 4.52], "O31": [9.7, 10.87, 9.05], "O32": [9.7, 5.46, 0.85], "O33": [10.07, 2.91, 2.05], "O34": [9.14, 7.84, 1.9], "O35": [2.51, 10.11, 5.38], "O36": [2.15, 5.13, 4.26], "O37": [9.0, 8.88, 10.55], "O38": [9.23, 0.97, 0.76], "O39": [6.36, 2.26, 7.9], "O40": [8.51, 8.19, 6.68], "O41": [6.8, 10.05, 9.03], "O42": [8.43, 10.26, 3.4], "O43": [9.81, 7.74, 4.38], "O44": [4.18, 0.34, 8.48], "O45": [7.2, 5.64, 5.64], "O46": [0.42, 6.78, 6.59], "O47": [3.89, 7.79, 4.62], "O48": [4.35, 9.53, 10.66], "O49": [1.83, 1.82, 8.64], "O50": [10.95, 10.18, 3.94], "O51": [1.6, 7.66, 1.62], "O52": [2.91, 10.03, 2.82], "O53": [8.48, 4.42, 7.31], "O54": [7.82, 2.66, 5.45], "O55": [4.72, 5.53, 3.45], "O56": [4.66, 5.13, 5.95], "O57": [5.74, 7.42, 6.9], "O58": [7.32, 7.23, 9.29], "O59": [0.99, 1.46, 6.32], "O60": [2.79, 7.69, 7.61], "O61": [0.53, 0.34, 10.2], "O62": [7.14, 1.96, 10.75], "O63": [0.31, 8.46, 8.47], "O64": [6.81, 9.99, 0.74], "O65": [9.6, 6.25, 8.82], "O66": [7.54, 4.67, 2.09], "O67": [2.15, 6.25, 10.26], "O68": [5.98, 4.94, 8.21], "O69": [3.77, 3.03, 2.38], "O70": [11.19, 6.23, 2.79], "O71": [7.97, 4.44, 10.28], "O72": [5.27, 4.54, 0.44], "Zr73": [6.42, 3.89, 6.37], "Zr74": [3.07, 7.94, 0.08], "Zr75": [6.74, 1.24, 4.27], "Zr76": [5.82, 5.89, 1.76], "Zr77": [6.13, 8.51, 10.31], "Zr78": [9.62, 4.12, 9.04], "Zr79": [8.42, 3.24, 0.89], "Zr80": [3.2, 1.03, 2.34], "Zr81": [0.26, 2.06, 0.53], "Zr82": [7.96, 0.06, 10.62], "Zr83": [11.11, 0.8, 8.26], "Zr84": [11.08, 8.49, 2.81], "Zr85": [0.84, 6.49, 8.65], "Zr86": [8.92, 6.85, 10.73], "Zr87": [10.99, 9.47, 10.43], "Zr88": [6.07, 3.49, 9.68], "Zr89": [9.68, 0.8, 2.75], "Zr90": [4.27, 6.28, 7.85], "Zr91": [3.67, 3.69, 4.51], "Zr92": [6.09, 0.3, 7.6], "Zr93": [0.67, 5.75, 0.69], "Zr94": [7.34, 8.83, 2.36], "Zr95": [0.93, 0.61, 4.47], "Zr96": [1.55, 3.49, 7.53], "Zr97": [9.26, 9.5, 5.44], "Zr98": [7.84, 6.55, 7.5], "Zr99": [3.29, 3.73, 0.51], "Zr100": [2.96, 0.88, 6.88], "Zr101": [2.69, -0.08, 9.9], "Zr102": [9.7, 3.31, 5.79], "Zr103": [9.01, 5.92, 2.86], "Zr104": [5.75, 6.85, 4.9], "Zr105": [2.85, 6.77, 3.14], "Zr106": [4.32, 9.78, 4.24], "Zr107": [0.25, 5.83, 4.84], "Tl108": [1.42, 8.63, 6.53]}}, "gap_in_hse06_ev": 5.26, "gap_in_r2scan_ev": 4.09, "levels": [{"charges": "0/−1", "above_valence_edge_in_hse06_ev": 1.27, "below_conduction_edge_in_hse06_ev": 3.99, "above_valence_edge_in_r2scan_ev": 0.59, "notes_on_hse06": ["Here the spin changes on the atoms beside the Tl, and hardly on the Tl itself."]}, {"charges": "−1/−2", "above_valence_edge_in_hse06_ev": 3.84, "below_conduction_edge_in_hse06_ev": 1.42, "above_valence_edge_in_r2scan_ev": 2.89}, {"charges": "−2/−3", "above_valence_edge_in_hse06_ev": 2.5, "below_conduction_edge_in_hse06_ev": 2.75, "above_valence_edge_in_r2scan_ev": 1.78}, {"charges": "−1/−3", "above_valence_edge_in_hse06_ev": 3.17, "below_conduction_edge_in_hse06_ev": 2.09, "above_valence_edge_in_r2scan_ev": 2.33}], "vertical_levels": [{"from_charge": "0", "to_charge": "−1", "above_valence_edge_in_hse06_ev": 2.92, "below_conduction_edge_in_hse06_ev": 2.34}, {"from_charge": "−1", "to_charge": "0", "above_valence_edge_in_hse06_ev": 0.08, "below_conduction_edge_in_hse06_ev": 5.18}, {"from_charge": "−1", "to_charge": "−2", "above_valence_edge_in_hse06_ev": 5.04, "below_conduction_edge_in_hse06_ev": 0.22}, {"from_charge": "−2", "to_charge": "−1", "above_valence_edge_in_hse06_ev": 1.66, "below_conduction_edge_in_hse06_ev": 3.6}, {"from_charge": "−2", "to_charge": "−3", "above_valence_edge_in_hse06_ev": 3.64, "below_conduction_edge_in_hse06_ev": 1.62}, {"from_charge": "−3", "to_charge": "−2", "above_valence_edge_in_hse06_ev": 1.56, "below_conduction_edge_in_hse06_ev": 3.7}], "u_by_charge_in_hse06_ev": {"−2": -1.34}, "states_in_hse06": [{"charge": "0", "unpaired_electrons": 1, "carriers": "on or beside the defect", "lowest_of_the_charges_tried_at_fermi_levels": "below 1.27 eV", "formation_energy_in_r2scan_ev": 10.35, "bonds_of_the_added_Tl": "O at 2.16, O at 2.18, O at 2.28, O at 2.31, O at 2.33, O at 2.39, O at 2.50 Å", "atoms_with_most_spin": [{"atom": "O60", "spin": 0.74, "from_the_added_atom_angstrom": 2.3, "bonds": "Zr at 2.17, Tl at 2.28, Zr at 2.32 Å"}, {"atom": "O18", "spin": 0.24, "from_the_added_atom_angstrom": 3.8, "bonds": "Zr at 2.06, Zr at 2.07, Zr at 2.35 Å"}], "other_minima": [{"uncorrected_energy_over_this_in_hse06_ev": 0.64, "unpaired_electrons": 1}], "unpaired_electrons_tried_in_either_method": [1], "starts": {"HSE06": 4, "r²SCAN": 10}, "largest_force_ev_per_angstrom": 0.041, "relaxed_positions_of_atoms_that_moved_over_0.15_angstrom": {"O1": [10.72, 10.3, 6.53], "O10": [4.12, 3.36, 9.71], "O18": [2.5, 5.34, 7.7], "O60": [2.68, 7.5, 7.77], "O63": [0.18, 8.49, 8.55], "Zr90": [4.38, 6.16, 7.89], "Tl108": [1.32, 8.64, 6.33]}}, {"charge": "−1", "unpaired_electrons": 0, "lowest_of_the_charges_tried_at_fermi_levels": "above 1.27 eV and below 3.17 eV", "formation_energy_in_r2scan_ev": 10.94, "correction_included_in_hse06_ev": 0.09, "bonds_of_the_added_Tl": "O at 2.19, O at 2.19, O at 2.19, O at 2.31, O at 2.38, O at 2.44, O at 2.49 Å", "unpaired_electrons_tried_in_either_method": [0], "starts": {"HSE06": 1, "r²SCAN": 9}, "largest_force_ev_per_angstrom": 0.02, "relaxed_positions_of_atoms_that_moved_over_0.15_angstrom": {"O60": [2.75, 7.62, 7.83]}}, {"charge": "−2", "unpaired_electrons": 1, "carriers": "on or beside the defect", "formation_energy_in_r2scan_ev": 13.83, "correction_included_in_hse06_ev": 0.24, "bonds_of_the_added_Tl": "O at 2.28, O at 2.34, O at 2.45, O at 2.48 Å", "atoms_with_most_spin": [{"atom": "Tl108", "spin": 0.42}, {"atom": "O60", "spin": 0.14, "from_the_added_atom_angstrom": 2.5, "bonds": "Zr at 2.09, Zr at 2.17, Zr at 2.41, Tl at 2.45 Å"}, {"atom": "O17", "spin": 0.11, "from_the_added_atom_angstrom": 2.6, "bonds": "Zr at 2.12, Zr at 2.13, Zr at 2.15 Å"}], "unpaired_electrons_tried_in_either_method": [1], "starts": {"HSE06": 1, "r²SCAN": 13}, "largest_force_ev_per_angstrom": 0.032, "relaxed_positions_of_atoms_that_moved_over_0.15_angstrom": {"O1": [10.8, 10.4, 6.49], "O3": [2.58, 1.87, 4.2], "O10": [4.14, 3.0, 9.83], "O15": [4.86, 6.91, 9.77], "O17": [1.23, 7.58, 4.16], "O18": [2.33, 5.36, 7.48], "O19": [7.49, 0.24, 5.96], "O20": [2.55, 5.27, 1.62], "O23": [0.35, 4.01, 5.82], "O26": [4.28, 7.39, 1.47], "O35": [2.63, 10.28, 5.39], "O40": [8.38, 8.53, 6.65], "O45": [7.2, 5.97, 5.93], "O46": [-0.47, 6.47, 6.65], "O47": [3.88, 7.87, 4.39], "O48": [4.4, 9.38, 10.39], "O54": [7.81, 2.84, 5.42], "O57": [5.11, 7.65, 6.76], "O58": [7.55, 7.24, 9.06], "O60": [2.72, 7.57, 8.51], "O63": [0.15, 8.35, 8.56], "O65": [9.75, 6.14, 9.05], "O67": [2.15, 5.93, 10.32], "O68": [5.74, 4.8, 8.25], "Zr73": [6.47, 4.08, 6.45], "Zr74": [3.04, 7.84, -0.22], "Zr75": [6.7, 1.4, 4.31], "Zr77": [6.22, 8.37, 10.14], "Zr97": [9.3, 9.66, 5.37], "Zr98": [8.61, 6.73, 7.36], "Tl108": [1.61, 8.53, 6.55]}}, {"charge": "−3", "unpaired_electrons": 0, "carriers": "on or beside the defect", "lowest_of_the_charges_tried_at_fermi_levels": "above 3.17 eV", "formation_energy_in_r2scan_ev": 15.61, "correction_included_in_hse06_ev": 0.58, "bonds_of_the_added_Tl": "O at 2.43, O at 2.45 Å", "unpaired_electrons_tried_in_either_method": [0, 2], "starts": {"HSE06": 1, "r²SCAN": 28}, "largest_force_ev_per_angstrom": 0.008, "relaxed_positions_of_atoms_that_moved_over_0.15_angstrom": {"O1": [10.73, 10.45, 6.49], "O3": [2.53, 1.94, 4.13], "O6": [5.49, 2.97, 4.85], "O9": [1.94, 9.18, 10.66], "O10": [4.14, 3.0, 9.82], "O15": [4.92, 6.87, 9.82], "O17": [1.21, 7.56, 4.04], "O18": [2.36, 5.36, 7.53], "O19": [7.49, 0.25, 5.96], "O20": [2.51, 5.21, 1.69], "O23": [0.34, 4.03, 5.82], "O26": [4.28, 7.36, 1.47], "O35": [2.67, 10.35, 5.36], "O36": [2.2, 5.21, 4.38], "O40": [8.35, 8.53, 6.64], "O45": [7.19, 5.98, 5.94], "O46": [-0.55, 6.44, 6.65], "O47": [3.89, 7.89, 4.37], "O48": [4.41, 9.37, 10.39], "O51": [1.57, 7.55, 1.5], "O54": [7.81, 2.85, 5.42], "O57": [5.08, 7.65, 6.79], "O58": [7.56, 7.26, 9.09], "O60": [2.77, 7.52, 8.74], "O63": [0.15, 8.33, 8.6], "O65": [9.74, 6.13, 9.07], "O67": [2.16, 5.83, 10.38], "O68": [5.74, 4.8, 8.26], "O70": [11.06, 6.16, 2.83], "O71": [7.93, 4.29, 10.27], "Zr73": [6.47, 4.08, 6.45], "Zr74": [3.02, 7.81, -0.24], "Zr75": [6.7, 1.4, 4.33], "Zr77": [6.22, 8.37, 10.17], "Zr97": [9.3, 9.65, 5.37], "Zr98": [8.61, 6.73, 7.37], "Tl108": [1.78, 8.37, 6.45]}}]}